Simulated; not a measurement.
{"formula": "Cd2GeSiAs4", "space_group": "I-4", "property": "point defect", "of": {"defect": "O on As's site"}, "method": {"name": "HSE06 supercell at one k-point, with the atoms held where r²SCAN+rVV10 left them after a search in PBEsol, and corrected for its size", "program": "VASP 6.6.1, with our DFT code for the band gap and the permittivities, our DFT code for the step to the valence-band top, and pydefect 0.10.1 for the correction", "known_error": "Twenty donors' levels were 0.13 eV from measured ones on average, but the eight deeper than 0.1 eV were 0.3 off and the worst 1.2. Any check of this hybrid's levels against measurement, here or in the notes, used r²SCAN's step from the supercell's highest filled level to the valence-band top. None was repeated with the hybrid's own step, which is used here. That step is calculated in our DFT code, and is taken to be the same in VASP."}, "notes": ["Charges from +1 to −1 were calculated, in a supercell of 48 atoms whose images lie 10.9 Å apart. There, at one mean-value k-point, away from Γ, VASP relaxed nine defect structures with PBEsol, and then, with r²SCAN+rVV10, the best at each charge that the defect held. A relaxation stops, often at its first step in the second functional, once it is predicted to gain under 4 meV more in the first or 8 meV in the second, and that gain is counted. One that runs out of steps may have up to 50 meV left. The size correction (after Kumagai and Oba) uses a static permittivity of 14.9 to 15.0 by axis.", "Only the nearest neighbours are listed, so longer bonds may be left out."], "caution": "The crystal's structure or ground state is in some doubt; see the notes after the results.", "structure": {"cell": {"a": 5.927, "c": 11.061}, "sites": [["Cd", "2a", 0, 0, 0], ["Cd", "2c", 0, 0.5, 0.25], ["Ge", "2b", 0, 0, 0.5], ["Si", "2d", 0, 0.5, 0.75], ["As", "8g", 0.2158, 0.2557, 0.6278]], "relaxed_in": "r²SCAN+rVV10", "starting_structure": "a calculated one from the Open Quantum Materials Database"}, "values": {"host_band_gap_eV": 1.01, "stable_charges": [1, -1], "further_charges_may_be_stable": true, "transition_levels": [{"charges": "+1/-1", "above_valence_band_eV": 0.47, "below_conduction_band_eV": 0.53}]}, "ground_state": {"method": "r²SCAN+rVV10", "program": "our DFT code", "energy_above_hull_meV_per_atom": 0, "magnetic_order": "none"}, "notes_on_the_results": {"notes": ["VASP then ran HSE06 on three of the defect's structures and on the perfect cell, with the atoms held. Those are the states that were stable in r²SCAN or might become so, and the hybrid hasn't tested any other charge. The valence-band top is the perfect cell's highest level, moved by HSE06's own step from its k-point to the true top, and the gap of 1.0 eV is HSE06's by our DFT code. The step from the perfect cell's highest filled level to the valence-band top is 0.45 eV, by two HSE06 runs in our DFT code on r²SCAN+rVV10's structures: the perfect supercell at its one k-point, and the crystal's own cell on a k-mesh. Having only one k-point shifts that level, usually downwards through the exact exchange, and counting the step from it cancels that error.", "As the Fermi level rises through the gap, the defect's charge goes from +1 to −1. (+1/−1) lies 0.47 eV above the valence-band top and 0.53 eV below the conduction-band bottom. It takes more than one electron at once, but there the charge 0 lies 0.02 eV higher, so near that a negative U isn't shown.", "Counting from the valence-band top, the study from r²SCAN+rVV10's energies, in the same gap, has (+1/0) at 0.26 eV; (0/−1) at 0.39 eV.", "At a charge of +1, it has 1 Si at 1.68 Å and 1 Ge at 1.93 Å, where As had 1 Si at 2.36 Å, 1 Ge at 2.44 Å and 2 Cd at 2.64 Å (of which 2 Cd are now 3.21 to 3.55 Å away), and lies 0.7 Å off the site. At a charge of −1, it has 1 Si at 1.63 Å and 2 Cd at 2.32 to 2.35 Å, where As had 1 Si at 2.36 Å, 1 Ge at 2.44 Å and 2 Cd at 2.64 Å (of which 1 Ge is now 2.99 Å away), and lies 0.9 Å off the site.", "The remaining notes are on the crystal's structure and ground state.", "At its size, the gap in r²SCAN+rVV10 is typically 20 to 40% too narrow, by our tests, and can be under half the real one."]}, "run_times": {"this_property": ["Our DFT code, r²SCAN single point, 2 runs (8 atoms): 8 s (4×4×4 k-mesh) and 16 s (200 k-points) on 4 vCPUs (AMD EPYC).", "Our DFT code, r²SCAN single point with band energies, 3 runs (8 atoms): from 13 s (128 k-points, bands at 3 k-points) to 30 s (128 k-points, bands at 97 k-points) on 4 vCPUs (AMD EPYC), summing to 56 s.", "Our DFT code, HSE06 single point with band energies (8 atoms, 75 k-points, bands at 2 k-points): 71 s on 16 vCPUs (AMD EPYC).", "Our DFT code, r²SCAN DFPT Γ-point phonons, permittivity and Born charges with their ground state (8 atoms, 200 k-points, further k-points of its own for the field's response): 2.4 min on 16 vCPUs (AMD EPYC).", "pydefect, finite-size charge corrections, 12 runs: 2 to 3 s each on 4 vCPUs (AMD EPYC), summing to 28 s.", "Our DFT code, HSE06 single point of the perfect supercell for the step to the valence-band top (48 atoms, 1 k-point): 15 s on 16 vCPUs (Intel Xeon).", "Our DFT code, HSE06 single point with band edges for the step to the valence-band top (8 atoms, 125 k-points): 32 s on 16 vCPUs (Intel Xeon).", "Its runs, timed or not, include those on the perfect crystal, and the semilocal search for the defect's structures."]}}